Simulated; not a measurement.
{"formula": "Pd5AuP2", "space_group": "Immm", "property": "relaxed structure and formation energy", "method": {"name": "r²SCAN", "program": "dft", "known_error": "On compounds other than oxides and halides in our tests, it missed measured formation enthalpies by 0.06 eV per atom and volumes by 1.6% on average. Its competing phases and elements may have used any of our builds. Put on one zero, their energies agreed within 0.13 meV per atom in nine of ten, but about one magnetic run in fifty ended in another state."}, "notes": ["A learned potential took the relaxation's first steps, and DFT finished it. No distortion of lower symmetry was looked for, except any that an order of spins or orbitals brings, so the crystal may be unstable against one.", "The values with spin–orbit coupling rest on a further run, with no atom moved. All the others leave it out.", "The hull is built from a list of measured and predicted phases of these elements, in the same method. Most of those were relaxed by a learned potential and then loosely by DFT, which in a few left the potential's cell as it was.", "In our tests the cohesive energies of 22 transition metals missed by 0.4 eV per atom on average, and a compound carries its elements' errors in proportion.", "The states at the Fermi level are averaged over about 0.1 eV.", "A label such as Pd1 counts that element's sites, in the structure's order.", "The formation energy is relative to fcc Pd (ferromagnetic in r²SCAN, unlike the real metal; the moments lower that metal by about 10 meV per Pd atom), fcc Au and black P (measured enthalpies usually start from red P or else from white P, which lies higher).", "Our list of phases has no other structure of this formula, so none was compared."], "values": {"formation_energy_eV_per_atom": -0.41, "energy_above_hull_meV_per_atom": 35, "cohesive_energy_eV_per_atom": 4.25, "band_gap_eV": 0.0, "states_at_fermi_level_per_eV_per_atom": 0.39, "unenhanced_sommerfeld_coefficient_mJ_per_K2_per_mol_of_atoms": 0.93, "density_g_per_cm3": 10.54, "volume_Å3_per_atom": 15.57, "magnetic_order": "none", "formation_energy_with_spin_orbit_eV_per_atom": -0.404, "band_gap_with_spin_orbit_eV": 0.0, "states_at_fermi_level_with_spin_orbit_per_eV_per_atom": 0.4, "dimensions_of_bonding": 3, "is_polar": false, "nearest_neighbours_Å": {"Pd–P": 2.31, "Pd–Au": 2.89}, "neighbours": {"Pd1": "2 P at 2.31 Å (180° apart), 8 Pd at 2.88 Å and 2 Au at 3.07 Å", "Pd2": "3 P (1 at 2.31 and 2 at 2.43 Å), 6 Pd at 2.88 to 3.08 Å and 2 Au at 2.89 Å", "Au": "10 Pd (8 at 2.89 and 2 at 3.07 Å)", "P": "7 Pd (3 at 2.31 and 4 at 2.43 Å)"}, "shortest_distances_of_other_pairs_Å": {"Au–Au": 3.56}, "lowest_mixture_of_other_formulas": [{"formula": "Pd3P", "space_group": "Pnma", "share_of_atoms": 0.8, "formation_energy_eV_per_atom": -0.509, "structure_is_from": "the Materials Project"}, {"formula": "Au", "share_of_atoms": 0.125}, {"formula": "PdP2", "space_group": "C2/c", "share_of_atoms": 0.075, "formation_energy_eV_per_atom": -0.497, "structure_is_from": "the Materials Project"}], "energy_above_that_mixture_meV_per_atom": 35}, "structure": {"cell": {"a": 3.556, "b": 6.138, "c": 11.413}, "sites": [["Pd", "2a", 0, 0, 0], ["Pd", "8l", 0, 0.251, 0.3535], ["Au", "2d", 0.5, 0, 0.5], ["P", "4i", 0, 0, 0.2021]], "relaxed_in": "r²SCAN", "before_relaxation": {"source": "a calculated one from the Alexandria database", "space_group": "Immm", "cell": {"a": 3.535, "b": 6.272, "c": 11.467}, "sites": [["Pd", "2a", 0, 0, 0], ["Pd", "8l", 0, 0.2506, 0.353], ["Au", "2d", 0.5, 0, 0.5], ["P", "4i", 0, 0, 0.2028]]}}, "notes_on_the_results": {"notes": ["Through its 2 P, Pd1 shares corners with 12 Pd (Pd–P–Pd 75 to 138°). Through its 3 P, Pd2 shares edges with 3 Pd, and corners with 12 Pd (Pd–P–Pd 75 to 150°). That count leaves out Au.", "No lower state came from starting with parallel spins."]}, "run_times": {"relaxation_and_ground_state": ["The learned potential PET-MAD, first guess at the structure, which DFT may not use (8 atoms): 12 s on 4 vCPUs (AMD EPYC).", "r²SCAN single point, 5 runs (8 atoms): from 10 s (80 k-points, spin-polarised) to 21 s (768 k-points) on 4 vCPUs (AMD EPYC), summing to 72 s.", "r²SCAN relaxation (8 atoms, 288 k-points, 7 steps): 11 s on 16 vCPUs (AMD EPYC).", "r²SCAN single point with band energies (8 atoms, 432 k-points, bands at 307 k-points): 16 s on 16 vCPUs (AMD EPYC).", "r²SCAN single point with density of states (8 atoms, 135 k-points, 1,080-point k-mesh for the density of states): 18 s on 4 vCPUs (AMD EPYC).", "r²SCAN+SOC single point with density of states (8 atoms, 135 k-points, 1,080-point k-mesh for the density of states): 24 s on 16 vCPUs (AMD EPYC).", "Together these used 20 vCPU-minutes."]}}